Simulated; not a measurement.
{"formula": "Sc2Ni2Pt", "space_group": "P4/mbm", "property": "Bader charges", "method": {"name": "r²SCAN, with Bader's analysis of the density", "program": "our DFT code", "known_error": "In our tests on over 100 crystals, our DFT code's and VASP's mean charges of an element differed by 0.01 e in the median, and by about 0.3 e at most, in perchlorates, where our DFT code's match a calculation with all the electrons."}, "notes": ["A Bader charge is not an oxidation state: in a salt it's usually smaller, and in an alloy it also counts how the atoms share the space.", "Our own script averages the atoms' charges, and gives any maximum of the density on a bond between two like atoms of a non-metal or metalloid to those atoms.", "Electrons between the atoms, as in an electride, count as an atom's unless the density has a maximum there.", "The values leave out spin–orbit coupling."], "values": {"mean_charges_e": {"Sc": 1.59, "Ni": -0.89, "Pt": -1.4}, "mean_basin_volumes_Å3": {"Sc": 10.3, "Ni": 16.1, "Pt": 24.5}}, "structure": {"cell": {"a": 6.726, "c": 3.419}, "sites": [["Sc", "4g", 0.1815, 0.6815, 0], ["Ni", "4h", 0.3785, 0.8785, 0.5], ["Pt", "2b", 0, 0, 0.5]], "relaxed_in": "r²SCAN", "starting_structure": "a calculated one from the Alexandria database"}, "ground_state": {"method": "r²SCAN", "program": "our DFT code", "energy_above_hull_meV_per_atom": 112, "magnetic_order": "none"}, "run_times": {"this_property": ["Our DFT code, r²SCAN single point with Bader charges (10 atoms, 576 k-points): 59 s on 4 vCPUs (Intel Xeon)."]}}